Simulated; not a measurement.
{"formula": "ZnNiMnF6", "space_group": "P-31c", "property": "lattice thermal conductivity", "of": {"temperature_K": 300}, "method": {"name": "the phonons' Boltzmann equation with three-phonon, four-phonon and isotope scattering but none by spins, and wave-like tunnelling between branches, on forces from r²SCAN+U", "program": "The DFT code, phono3py 4.13 and FourPhonon 1.3, with our own scripts for the force constants", "known_error": "In our test of r²SCAN near 300 K on 44 crystals that are bonded in three dimensions, it lay typically 13% above single crystals' measured values and 50% above polycrystals', and one in ten was off by a factor of 2. None of those was a metal or a magnet, or held hydrogen."}, "notes": ["The crystal is taken as perfectly ordered, and any mixing of its elements on one kind of site, as in a solid solution, would usually lower the conductivity, and greatly if their masses differ widely.", "The conductivity is a mean over directions, for the perfect lattice as it is at 0 K, whether or not that survives to this temperature.", "The force constants were fitted to the forces in 78 randomly displaced supercells, with Born charges found by perturbation theory with PBEsol+U, on the crystal as relaxed in that, with a U of 3.9 eV on Mn and 6.2 eV on Ni.", "The forces are those of the ferrimagnetic state that was calculated, at 0 K. Heat that the spins carry is left out, and so is their scattering of phonons. That scattering would lower the lattice's part, above all where the spins are disordered. In our test at 300 K, MnF₂, MnO and MnTe, and NiO and Fe₂O₃ with a U, came out at 0.7 to 1.4 times their measured conductivities, but Cr₂O₃ at 3.4 times.", "The strongest bonds set the cubic forces' share, which says little of a loosely held atom.", "The carriers' medians are weighted by the heat that each mode carries, and that of the free path needn't be the product of the other two. These medians follow whichever modes still carry the heat, so more scattering can raise them.", "Branches are counted from the lowest at each wavevector.", "The phonons' mesh has 405 wavevectors, and a listed mode's share of the heat is that of all its equivalent wavevectors together. The modes nearest Γ also stand for the longer waves that the mesh misses, so their shares, and those of the lowest frequencies, depend on the mesh.", "Tunnelling between branches is in the conductivity, and is left out of the shares of the heat and of the medians.", "The heat capacity and the diffusivity too are the vibrations' alone.", "Wavevectors q are in the reciprocal axes of the conventional cell.", "The remaining notes are on the crystal's structure and ground state.", "In our tests on five chlorides and bromides, the gap in r²SCAN with a U was up to 1.5 eV too narrow. We have tested no fluoride, whose gap may be several eV too narrow.", "r²SCAN+U can choose the wrong magnetic order, or give one to a crystal that really has none."], "values": {"conductivity_W_per_m_K": 5.5, "conductivity_by_axis_W_per_m_K": {"a": 5.9, "b": 5.9, "c": 4.6}, "isotopically_pure_conductivity_W_per_m_K": 5.5, "conductivity_in_100_nm_grains_W_per_m_K": 4.1, "conductivity_by_axis_within_one_100_nm_grain_W_per_m_K": {"a": 4.4, "b": 4.4, "c": 3.5}, "frequency_below_which_heat_is_carried_in_100_nm_grains_cm-1": {"50%": 76, "90%": 186}, "percent_of_heat_by_the_lowest_three_branches_in_100_nm_grains": 57, "lattice_thermal_diffusivity_mm2_per_s": 1.8, "isochoric_heat_capacity_MJ_per_m3_K": 3.02, "heat_carriers": {"median_free_path_nm": 27, "median_speed_km_per_s": 2.6, "median_lifetime_ps": 8.8, "percent_of_heat_capacity_that_carries_half_the_heat": 1.0}, "frequency_below_which_heat_is_carried_cm-1": {"50%": 62, "90%": 165}, "percent_of_heat_by_frequency_cm-1": {"0 to 25": 6, "25 to 50": 34, "50 to 75": 20, "75 to 100": 15, "100 to 125": 6, "125 to 150": 6, "150 to 175": 5, "175 to 200": 2, "200 to 225": 2, "over 225": 4}, "percent_of_heat_by_branch": {"1": 27, "2": 18, "3": 23, "4": 3, "5": 6, "6": 2, "7 to 54": 22}, "modes_that_carry_the_most_heat": [{"branch": 3, "at": "q = (1/9, 0, 0)", "equivalent_wavevectors": 6, "frequency_cm-1": 48, "speed_km_per_s": 5.7, "lifetime_ps": 21, "percent_of_heat": 7.3}, {"branch": 1, "at": "q = (1/9, 0, 1/5)", "equivalent_wavevectors": 12, "frequency_cm-1": 26, "speed_km_per_s": 2.5, "lifetime_ps": 50, "percent_of_heat": 5.7}, {"branch": 3, "at": "q = (1/9, 0, 1/5)", "equivalent_wavevectors": 12, "frequency_cm-1": 63, "speed_km_per_s": 5.3, "lifetime_ps": 8.9, "percent_of_heat": 4.5}, {"branch": 1, "at": "q = (1/9, 0, 0)", "equivalent_wavevectors": 6, "frequency_cm-1": 23, "speed_km_per_s": 2.8, "lifetime_ps": 48, "percent_of_heat": 4.0}, {"branch": 2, "at": "q = (1/9, 0, 1/5)", "equivalent_wavevectors": 12, "frequency_cm-1": 33, "speed_km_per_s": 3.0, "lifetime_ps": 20, "percent_of_heat": 3.4}, {"branch": 3, "at": "q = (0, 0, 1/5)", "equivalent_wavevectors": 2, "frequency_cm-1": 35, "speed_km_per_s": 4.7, "lifetime_ps": 40, "percent_of_heat": 3.0}, {"branch": 2, "at": "q = (1/9, 0, 0)", "equivalent_wavevectors": 6, "frequency_cm-1": 27, "speed_km_per_s": 3.2, "lifetime_ps": 25, "percent_of_heat": 2.8}, {"branch": 1, "at": "q = (1/9, 0, 2/5)", "equivalent_wavevectors": 12, "frequency_cm-1": 40, "speed_km_per_s": 2.7, "lifetime_ps": 22, "percent_of_heat": 2.3}], "heat_capacity_weighted_anharmonic_linewidth_percent_of_frequency": 2.5, "cubic_forces_at_classical_thermal_displacements_percent_of_harmonic": 22, "four_phonon_percent_of_heat_carrying_phonons_scattering": 7, "tunnelling_percent_of_conductivity": 10}, "structure": {"cell": {"a": 5.171, "c": 9.19}, "sites": [["Zn", "2c", "1/3", "2/3", 0.25], ["Ni", "2d", "2/3", "1/3", 0.25], ["Mn", "2b", 0, 0, 0], ["F", "12i", 0.003, 0.3434, 0.632]], "relaxed_in": "r²SCAN+U (U = 2.4 eV on Ni and 1.7 eV on Mn)", "starting_structure": "a calculated one from the Alexandria database"}, "ground_state": {"method": "r²SCAN+U", "program": "dft", "energy_above_hull_meV_per_atom": 10, "magnetic_order": "ferrimagnetic"}, "notes_on_the_results": {"notes": ["The conductivity would be 7% higher without four-phonon scattering, and unchanged in the relaxation-time approximation.", "Our own correction for the longest sound waves, which phono3py's mesh samples poorly, gives 13% of the conductivity.", "The grains' walls are taken to scatter every phonon. The conductivity in grains includes 0.54 W/(m K) of tunnelling, which was calculated again with the walls' scattering added to the modes' widths. The values by axis within one grain include tunnelling.", "Tunnelling isn't calculated again for the mean values without four-phonon scattering and with one isotope of each element, but is held at 0.54 W/(m K).", "By the fitted force constants, the lowest optical mode at Γ is 97 cm⁻¹, moving the atoms mostly perpendicular to c, with 42% of its kinetic energy on F, 32% on Zn and 26% on Ni; and the lowest mode of the waves that double the cell, at A, is 57 cm⁻¹, moving the atoms mostly perpendicular to c, with 40% of its kinetic energy on F, 24% on Zn, 20% on Ni and 16% on Mn. A mode can be low because its atoms are heavy, so these shares needn't show which atom is held most loosely.", "A separate calculation of its harmonic spectrum, by frozen waves, found no imaginary mode at its own wavevectors."]}, "run_times": {"this_property": ["Drawing of randomly displaced supercells: 2 s on 4 vCPUs (AMD EPYC).", "r²SCAN+U single point, 82 runs (spin-polarised): from 7 s (54 atoms, 6 k-points) to 64 s (90 atoms, 6 k-points) on 16 vCPUs, summing to 31 min.", "PBEsol+U single point, 2 runs (18 atoms, spin-polarised): 10 s (48 k-points) and 23 s (196 k-points) on 4 vCPUs (Intel Xeon).", "PBEsol+U relaxation (18 atoms, 48 k-points, spin-polarised, 5 steps): 20 s on 4 vCPUs (Intel Xeon).", "PBEsol+U single point with band energies (18 atoms, 196 k-points, bands at 52 k-points, spin-polarised): 11 s on 16 vCPUs (Intel Xeon).", "PBEsol+U single point with band energies (18 atoms, 196 k-points, bands at 3 k-points, spin-polarised): 25 s on 4 vCPUs (Intel Xeon).", "PBEsol+U DFPT permittivity and Born charges with their ground state (18 atoms, 48 k-points, further k-points of its own for the field's response, spin-polarised): 15 s on 16 vCPUs (AMD EPYC).", "phono3py and FourPhonon, phonon Boltzmann transport with three-phonon scattering and randomly sampled four-phonon processes, after a fit of force constants to given forces (18 atoms, 405 three-phonon q-points): 3.1 min on 16 vCPUs (Intel Xeon).", "Together these used 9.4 vCPU-hours."]}}